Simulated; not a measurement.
{"formula": "NaRhBi", "space_group": "P4/nmm", "property": "optical response and colour of a metal", "method": {"name": "r²SCAN", "program": "dft", "known_error": "In our tests on 21 metals, its reflectance near 633 nm missed the measured one by 4 percentage points in the median, but by 19 to 28 in copper, TiN and AuAl₂, and in an earlier test by 38 in VN."}, "notes": ["The spectrum is that of independent particles, without local fields or spin–orbit coupling. The free electrons' damping isn't calculated, but taken as 0.1 eV. The transitions between bands are smeared by 0.1 eV, and their lifetimes, which would smooth peaks and dips, are left out.", "A reflectance is a flat surface's at normal incidence, and the colour is that of its mirror reflection in daylight. They and ε are means over polarisations. The film is free-standing and has that mean ε, and the sunlight is AM1.5G. The sphere is far smaller than the wavelength, and a value for a range is a mean over photon energy. The dip is the lowest clear local minimum from 390 to 750 nm, and its place is only rough.", "The lowest plasmon is taken as the first energy at which ε₁ rises through zero with an ε₂ under 2, or under 5 if that zero is sharp. The strongest peak of energy loss can lie far higher. Over 8 eV ε₁ often grazes zero, so the plasmon can be many eV wide, and another zero could have counted. Its energy hasn't been tested against measurement."], "values": {"unscreened_plasma_energy_of_free_electrons_eV": 3.53, "least_unscreened_plasma_energy_over_polarisations_eV": 3.18, "polarisation_of_plasmon_and_onset": "across c", "lowest_plasmon_eV": 11.1, "interband_onset_eV": null, "reflectance_percent": {"450 nm": 38, "550 nm": 44, "633 nm": 45, "650 nm": 46}, "permittivity_at_633_nm": {"ε1": 1.5, "ε2": 14}, "dip_in_reflectance": {"wavelength_nm": 480, "reflectance_percent": 36}, "interband_ε2": {"0.5 eV": 21, "0.75 eV": 21, "1 eV": 19, "1.25 eV": 11, "1.5 eV": 8.8, "2 eV": 14, "3 eV": 8.7, "5 eV": 6.4}, "colour_CIELAB": {"L*": 72, "a*": 1, "b*": 6, "C*": 6}, "sunlight_absorbed_by_an_opaque_piece_percent": 54, "daylight_through_a_10_nm_film_percent": 35, "width_of_hyperbolic_range_eV": 0.0, "absorption_of_a_small_sphere_in_water_um2_per_um3": {"400 to 700 nm": 18, "700 to 1350 nm": 9.4}, "mean_interband_ε2_from_800_to_2500_nm": 16}, "structure": {"origin_choice": 2, "cell": {"a": 4.347, "c": 7.344}, "sites": [["Na", "2c", 0.25, 0.25, 0.3206], ["Rh", "2a", 0.75, 0.25, 0], ["Bi", "2c", 0.25, 0.25, 0.7791]], "relaxed_in": "r²SCAN", "starting_structure": "a calculated one from the Alexandria database"}, "ground_state": {"method": "r²SCAN", "program": "dft", "energy_above_hull_meV_per_atom": 25, "magnetic_order": "none"}, "notes_on_the_results": {"notes": ["The free electrons' plasma energy is 3.53 eV (3.7 across c and 3.2 along c). The plasmon is given for light polarised across c, where the crystal conducts best. That polarisation's ε₁ first rises through zero at 1.26 eV, but with an ε₂ of 13 that is too damped to count as a plasmon. The lowest zero that is sharp, or has little loss, is the plasmon at 11.10 eV.", "Up to 8 eV, the mean ε₂ of the transitions between bands has local peaks of 17 at 1.8 eV and 4.1 at 6.6 eV. For light polarised across c, the ε₂ of the transitions between bands is already over 1 at 0.3 eV, the lowest energy that is looked at, so no onset is given. A clear window, in which it stays under 1 just above the plasmon, is looked for only where the plasmon lies under 5 eV.", "At 633 nm, by axis, ε is 0.08 + 17i across c and 4.4 + 7.9i along c. Depending on the polarisation, it reflects 51% across c and 32% along c, a contrast of 19 points.", "Between 0.5 and 5 eV, a small sphere of it in water absorbs with its most prominent peak at 4.31 eV, where its cross-section for each volume is 77 μm² per μm³ and ε is −2.0 + 4.3i for the polarisation that absorbs most. The sphere's plasmon needs ε₁ near −3.5 and a small ε₂.", "From 2.73 eV to 4.77 eV, ε₁ is negative for one polarisation and positive for another, and that is the widest of several such stretches. But to count as hyperbolic it has to be larger in size than ε₂ in both, and no such range is 0.05 eV wide. Within that stretch it comes nearest at 4.00 eV, where ε is −3.4 + 7.3i across c and 6.2 + 13i along c."]}, "run_times": {"this_property": ["r²SCAN single point with independent-particle optics (6 atoms, 392 k-points, 196-point k-mesh for the optics, 92 bands, k·p interpolation between the k-points): 57 s on 4 vCPUs (Intel Xeon)."]}}